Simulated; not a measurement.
{"formula": "CdGeP2", "space_group": "I-42d", "property": "relaxed structure and ground state", "method": {"name": "RPBE", "program": "dft", "in_general": "The crystal is relaxed with density functional theory in a plane-wave PAW code, using RPBE, a GGA functional, with spin. DFT starts from a learned potential's guess (PET-MAD or PET-OMat) where that lies near the starting structure, and from the starting structure too where the guess goes far. A few collinear magnetic orders are tried wherever a moment survives, and the relaxation keeps the starting symmetry unless such an order lowers it. All this is at 0 K, for perfectly ordered crystals, without zero-point energy, spin–orbit coupling, a Hubbard U or long-range dispersion forces."}, "structure": {"cell": {"a": 5.867, "c": 11.064}, "sites": [["Cd", "4a", 0, 0, 0], ["Ge", "4b", 0, 0, 0.5], ["P", "8d", 0.283, 0.25, 0.125]], "relaxed_in": "RPBE", "starting_structure": "a measured one from the Crystallography Open Database", "before_relaxation": {"space_group": "I-42d", "cell": {"a": 5.738, "c": 10.765}, "sites": [["Cd", "4a", 0, 0, 0], ["Ge", "4b", 0, 0, 0.5], ["P", "8d", 0.2839, 0.25, 0.125]]}}, "values": {"volume_Å3_per_atom": 23.8, "density_g_per_cm3": 4.31, "formation_energy_eV_per_atom": -0.119, "band_gap_eV": 0.56, "least_direct_gap_eV": 0.56, "magnetic_order": "none"}, "measured": ["Measured at an unlisted temperature: a = 5.738 Å and c = 10.765 Å (Zeitschrift für Kristallographie 155, 319, 1981; COD 8103559). The relaxed volume is 7.5% larger. In the measured cell, the relaxed fractional coordinates put every atom within 0.01 Å of its measured place."], "notes_on_the_results": {"notes": ["Relaxed CdGeP₂: space group I-42d, 8 atoms in the primitive cell, 23.80 Å³ per atom, 4.31 g/cm³", "Neighbours: Cd has 4 P at 2.61 Å [CdP₄ tetrahedron, angles 106 to 116°]. Ge has 4 P at 2.38 Å [GeP₄ tetrahedron]. P has 2 Ge at 2.38 Å and 2 Cd at 2.61 Å.", "Formation energy: −0.119 eV per atom, from hcp Cd (space group P6_3/mmc), Ge (space group Fd-3m) and black P (space group Cmce; measured enthalpies start from red P or else from white P, which lies higher).", "Magnetism: no moments survive from a start with parallel spins.", "Band gap (RPBE): 0.56 eV, direct, at Γ."]}, "run_times": {"this_calculation": ["RPBE single point, 3 runs (8 atoms): from 5 s (200 k-points) to 6 s (256 k-points) on 4 vCPUs (AMD EPYC), summing to 17 s.", "RPBE relaxation (8 atoms, 5×5×5 k-mesh, 5 steps): 17 s on 4 vCPUs (AMD EPYC).", "RPBE single point with band energies, 2 runs (8 atoms, 147 k-points): 4 s (bands at 3 k-points) and 10 s (bands at 70 k-points) on 4 vCPUs (AMD EPYC).", "Together these used 3.2 vCPU-minutes."]}}